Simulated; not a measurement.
{"formula": "LaAuAl", "space_group": "Imm2", "property": "Mössbauer parameters", "of": {"nucleus": "197Au"}, "method": {"name": "r²SCAN", "program": "dft", "known_error": "Those of linear gold(I) were 11 to 38% too small, and those of square-planar gold(III) up to 1.9 mm/s off, most of all where the measured one is near zero."}, "notes": ["Spin–orbit coupling is left out, which can move the gradients at and beside Au. In our tests it moved some heavy elements' by next to nothing, and Bi's in Bi₂Se₃ by over half.", "The line was fitted to shifts from −1.47 to +2.45 mm/s, so one outside that range may be further off."], "values": {"sites": {"Au": {"isomer_shift_mm_per_s": null, "quadrupole_splitting_mm_per_s": 5.01, "Vzz_1e21_V_per_m2": 47.1, "asymmetry": 0.14, "Vzz_axis": "at 89° to its shortest bond (to Al)"}}}, "structure": {"cell": {"a": 4.649, "b": 7.726, "c": 7.909}, "sites": [["La", "2a", 0, 0, 0], ["La", "2b", 0, 0.5, 0.0674], ["Au", "4d", 0, 0.2242, 0.369], ["Al", "4d", 0, 0.3122, 0.7022]], "relaxed_in": "r²SCAN", "starting_structure": "a calculated one from the Open Quantum Materials Database"}, "ground_state": {"method": "r²SCAN", "program": "dft", "energy_above_hull_meV_per_atom": 0, "magnetic_order": "none"}, "notes_on_the_results": {"notes": ["The parameters are for atoms at rest. Velocities are for the γ ray of 77.3 keV. The splitting has the sign of eQVzz, for the ground level's tabulated quadrupole moment Q of +547 mb (Stone, IAEA, INDC(NDS)-0833, 2021).", "At Au the isomer shift comes out as +5.16 mm/s.", "By Löwdin's projections in the DFT code, Au's d orbitals hold 9.56 electrons, and dxy + dx²−y² − (dxz + dyz)/2 − dz² is −0.05, with z along the axis of Vzz. These counts move charge from anions to cations, so they compare only between sites with like neighbours, and to about 0.03 electron. A positive imbalance makes Vzz more positive, but uneven p orbitals, which aren't counted, often outweigh it.", "The isomer shift is against a source in Pt, from the density at the nucleus by a straight line that is fitted to the measured shifts of 12 sites. It misses those by nearly a fifth of their range, so the shift isn't given as a value."]}, "run_times": {"this_property": ["r²SCAN single point with electric field gradients (6 atoms, 2,916 k-points): 98 s on 4 vCPUs (Intel Xeon).", "r²SCAN single point with electric field gradients on a coarser k-mesh as a check (6 atoms, 1,296 k-points): 86 s on 4 vCPUs (Intel Xeon).", "r²SCAN single point (6 atoms, 720 k-points): 25 s on 4 vCPUs (AMD EPYC).", "Together these used 14 vCPU-minutes."]}}